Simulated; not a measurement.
{"formula": "WMoNiB2", "space_group": "Imm2", "property": "relaxed structure and formation energy", "method": {"name": "r²SCAN", "program": "dft", "known_error": "On alloys and other crystals with few anions or none in our tests, it missed measured formation enthalpies by 0.05 eV per atom and volumes by 1.5% on average. Its competing phases and elements may have used any of our builds. Put on one zero, their energies agreed within 0.13 meV per atom in nine of ten, but about one magnetic run in fifty ended in another state."}, "notes": ["A learned potential took the relaxation's first steps, and DFT finished it. No distortion of lower symmetry was looked for, except any that an order of spins or orbitals brings, so the crystal may be unstable against one.", "The values with spin–orbit coupling rest on a further run, with no atom moved. All the others leave it out.", "The hull is built from a list of measured and predicted phases of these elements, in the same method. Most of those were relaxed by a learned potential and then loosely by DFT, which in a few left the potential's cell as it was.", "In our tests the cohesive energies of 22 transition metals missed by 0.4 eV per atom on average, and a compound carries its elements' errors in proportion.", "The states at the Fermi level are averaged over about 0.1 eV.", "Our list of phases has no other structure of this formula, so none was compared."], "structure": {"cell": {"a": 3.183, "b": 4.542, "c": 7.07}, "sites": [["W", "2a", 0, 0, 0], ["Mo", "2a", 0, 0, 0.4003], ["Ni", "2b", 0, 0.5, 0.2002], ["B", "4d", 0, 0.2965, 0.7]], "relaxed_in": "r²SCAN", "before_relaxation": {"source": "a calculated one from the Open Quantum Materials Database", "space_group": "Imm2", "cell": {"a": 3.197, "b": 4.579, "c": 7.119}, "sites": [["W", "2a", 0, 0, 0], ["Mo", "2a", 0, 0, 0.3999], ["Ni", "2b", 0, 0.5, 0.2], ["B", "4d", 0, 0.299, 0.7]]}}, "values": {"formation_energy_eV_per_atom": -0.483, "energy_above_hull_meV_per_atom": 0, "cohesive_energy_eV_per_atom": 6.61, "band_gap_eV": 0.0, "states_at_fermi_level_per_eV_per_atom": 0.32, "unenhanced_sommerfeld_coefficient_mJ_per_K2_per_mol_of_atoms": 0.75, "density_g_per_cm3": 11.7, "volume_Å3_per_atom": 10.22, "magnetic_order": "none", "formation_energy_with_spin_orbit_eV_per_atom": -0.474, "band_gap_with_spin_orbit_eV": 0.0, "states_at_fermi_level_with_spin_orbit_per_eV_per_atom": 0.29, "dimensions_of_bonding": 3, "is_polar": true, "nearest_neighbours_Å": {"B–B": 1.85, "Ni–B": 2.08, "Mo–B": 2.32, "W–B": 2.32}, "neighbours": {"W": "6 B (4 at 2.32 and 2 at 2.51 Å), 4 Ni (2 at 2.65 and 2 at 2.68 Å), 5 Mo (1 at 2.83 and 4 at 2.86 Å) and 2 W at 3.18 Å", "Mo": "6 B (4 at 2.32 and 2 at 2.51 Å), 4 Ni (2 at 2.65 and 2 at 2.68 Å), 5 W (1 at 2.83 and 4 at 2.86 Å) and 2 Mo at 3.18 Å", "Ni": "4 B at 2.08 Å, 4 W (2 at 2.65 and 2 at 2.68 Å) and 4 Mo (2 at 2.65 and 2 at 2.68 Å)", "B": "1 B at 1.85 Å, 2 Ni at 2.08 Å, 3 W (2 at 2.32 and 1 at 2.51 Å) and 3 Mo (2 at 2.32 and 1 at 2.51 Å)"}, "shortest_distances_of_other_pairs_Å": {"Ni–Ni": 3.18}, "lowest_mixture_of_other_formulas": [{"formula": "Mo2NiB2", "space_group": "Immm", "share_of_atoms": 0.5, "formation_energy_eV_per_atom": -0.504, "structure_is_from": "the Materials Project"}, {"formula": "W2NiB2", "space_group": "Immm", "share_of_atoms": 0.5, "formation_energy_eV_per_atom": -0.455, "structure_is_from": "the Materials Project"}], "energy_above_that_mixture_meV_per_atom": -4}, "notes_on_the_results": {"notes": ["The formation energy is relative to bcc W, bcc Mo, ferromagnetic fcc Ni and α-rhombohedral B.", "No lower state came from starting with parallel or opposed spins."]}, "run_times": {"relaxation_and_ground_state": ["The learned potential PET-OMat, first guess at the structure, which DFT may not use (5 atoms): 12 s on 4 vCPUs (AMD EPYC).", "r²SCAN single point, 10 runs: from 7 s (5 atoms, 648 k-points, light settings) to 20 s (10 atoms, 324 k-points, spin-polarised, light settings) on 4 vCPUs (AMD EPYC), summing to 1.8 min.", "r²SCAN single point, 3 runs (10 atoms, spin-polarised, light settings): from 11 s (360 k-points) to 12 s (384 k-points) on 16 vCPUs (AMD EPYC), summing to 34 s.", "r²SCAN relaxation (5 atoms, 768 k-points, 5 steps): 16 s on 4 vCPUs (AMD EPYC).", "r²SCAN relaxation (5 atoms, 1,728 k-points, 4 steps): 10 s on 16 vCPUs (AMD EPYC).", "r²SCAN single point with band energies (5 atoms, 864 k-points, bands at 677 k-points): 23 s on 4 vCPUs (AMD EPYC).", "r²SCAN single point with density of states (5 atoms, 432 k-points, 3,456-point k-mesh for the density of states): 16 s on 4 vCPUs (AMD EPYC).", "r²SCAN+SOC single point with density of states (5 atoms, 432 k-points, 3,456-point k-mesh for the density of states): 18 s on 16 vCPUs (AMD EPYC).", "Together these used 28 vCPU-minutes."]}}